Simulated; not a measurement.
{"material": "Ni(001) on YF₃(010) (β-YF₃ structure)", "family": "metal films on oxides and halides", "design": {"metal": "Ni(001)", "substrate": "YF3(010)"}, "interface": "Ni(001) on YF₃(010) (β-YF₃ structure)", "metal_structure": "fcc", "model": "A clean film on a clean face, at 0 K. It is strained to a common cell with at least six of its atoms to a layer, and never to a smaller one or a multiple of that, even where the two lattices match, so it usually meets the face at many different sites. The work of adhesion is the work to part them, or twice the metal's surface energy if that is less. The contact angle follows from it by the Young–Dupré equation.", "method": "r²SCAN+rVV10 with PAW at 450 eV, in the DFT code. The learned potential PET-MAD searched for the face's reconstruction and the film's placing, and DFT relaxed the lowest that it found, with the ceramic's lower half held and the film's outer layers rigid. There is no dipole correction. Each material's crystal and surface energy, and an insulator's band edges, were calculated once beforehand, and aren't among this design's timed runs.", "check_against_measurements": {"summary": "The work of adhesion was compared with published wetting, mostly read at second hand (Harding 1970, Ogino 1973, Li 1992, Gladkikh 2015, and others). Nearly all is of liquid drops, whose works were divided by 0.78, the median ratio of the liquids' measured tensions to the calculated surface energies. On 46 pairs, changes were 0.73 J/m² off, against 0.84 for predicting none, but changes of substrate alone were no better than predicting none, and Fe, Co and Ni on silica came out about 1 J/m² too low. So the least change is supported only for a change of metal. A single contact angle, fitted to all pairs, does better, at 0.60. Pairs that reacted in the laboratory were left out, though some are allowed here, such as Ti on MgO. The angle was not scored, and the height and the barrier are unchecked. Three pairs that were found later, on Y₂O₃ and BaTiO₃, were missed by 0.4 to 0.6 J/m², and leave those figures nearly as they are. Only 16 of the listed crystals were compared, so the rest are unchecked, as are films of Sb, Bi and compounds.", "properties": {"work of adhesion": {"bar": "missed, with an error in a change of 0.73 J/m² where at most 0.45 was allowed, and 73% of signs right where 80% were needed", "least_change_taken_as_resolved": "0.8 J/m²"}}, "failed": {"a work of adhesion's change between two substrates": "an error in a change of 0.68 J/m², against a bar of 0.45 and 0.60 for predicting no change"}}, "warnings": ["The pair was screened for reactions by a potential with no spin, which can miss this metal's."], "work_of_adhesion_J_per_m2": 0.62, "work_to_part_J_per_m2": 0.62, "work_to_part_before_sides_relax_J_per_m2": 0.74, "work_to_part_by_PET_MAD_J_per_m2": 0.35, "given_back_as_sides_relax_J_per_m2": {"film": 0.07, "ceramic": 0.05}, "contact_angle_degrees": 142, "metal_surface_energy_J_per_m2": 2.91, "ceramic_surface_energy_mean_of_both_faces_J_per_m2": 0.81, "first_layer_above_highest_ceramic_atom_angstrom": 2.02, "first_layer_to_nearest_ceramic_atom": {"Ni–F": {"least_angstrom": 2.07, "mean_angstrom": 2.55, "film_atoms": 9, "film_atoms_near_the_least": 4, "near_means_within_angstrom": 0.35}, "Ni–Y": {"least_angstrom": 3.42, "mean_angstrom": 3.63, "film_atoms": 9, "film_atoms_near_the_least": 7, "near_means_within_angstrom": 0.35}}, "in_the_top_angstrom_of_a_cell_of_the_bare_face": "2 F", "area_angstrom2": 55.3, "film_principal_strains": [0.0516, -0.027], "angle_as_laid_between_film_shortest_in_plane_bond_and_face_shortest_repeat_degrees": 36.2, "k_mesh": [4, 4, 1], "electron_barrier_with_HSE06_edges_eV": 3.6, "ceramic_HSE06_gap_on_its_mesh_eV": 10.32, "barrier_range_over_the_middle_atoms_eV": 0.09, "barrier_definition": "The bulk's HSE06 conduction edge, lined up on the electrostatic potential at the slab's middle atoms, less the slab's r²SCAN+rVV10 Fermi level. The range is the span of those atoms' line-ups. That span is between single sites of a thin, relaxed slab, and isn't the mean's error. In 173 test designs the innermost atoms alone moved the mean by at most about 0.25 eV.", "bulk_HSE06_and_r2SCAN_edges_seconds_on_16_CPUs": 31, "crystals": ["YF₃ is indexed in Pnma, with a = 6.364 Å, b = 6.838 Å, c = 4.347 Å, as DFT relaxed it. It started from the Crystallography Open Database's entry 4124705, which PET-MAD relaxed first."], "structure_relaxed_by_PET_MAD": {"cell_angstrom": [[4.347, 6.364, 0.0], [-4.347, 6.364, 0.0], [0.0, 0.0, 30.991]], "elements": ["F", "F", "F", "F", "Y", "Y", "Y", "Y", "F", "F", "F", "F", "F", "F", "F", "F", "F", "F", "F", "F", "Y", "Y", "Y", "Y", "F", "F", "F", "F", "F", "F", "F", "F", "F", "F", "F", "F", "Y", "Y", "Y", "Y", "F", "F", "F", "F", "F", "F", "F", "F", "F", "F", "F", "F", "Y", "Y", "Y", "Y", "F", "F", "F", "F", "F", "F", "F", "F", "Ni", "Ni", "Ni", "Ni", "Ni", "Ni", "Ni", "Ni", "Ni", "Ni", "Ni", "Ni", "Ni", "Ni", "Ni", "Ni", "Ni", "Ni", "Ni", "Ni", "Ni", "Ni", "Ni", "Ni", "Ni", "Ni", "Ni", "Ni", "Ni", "Ni", "Ni", "Ni", "Ni", "Ni", "Ni", "Ni"], "positions_angstrom": [[-0.607, 7.376, 5.5], [-0.607, 1.011, 5.5], [2.777, 4.194, 5.5], [-1.57, 4.194, 5.5], [-0.35, 11.927, 6.757], [-0.35, 5.563, 6.757], [-1.827, 8.745, 6.757], [2.52, 8.745, 6.757], [0.452, 3.318, 6.714], [0.452, 9.683, 6.714], [-2.629, 6.5, 6.714], [1.718, 6.5, 6.714], [2.73, 4.236, 8.074], [-1.617, 4.236, 8.074], [-0.559, 7.418, 8.074], [-0.559, 1.054, 8.074], [-2.703, 8.503, 8.891], [1.644, 8.503, 8.891], [0.527, 5.321, 8.892], [0.527, 11.685, 8.892], [0.281, 0.831, 10.19], [0.281, 7.196, 10.19], [1.89, 4.013, 10.19], [-2.456, 4.013, 10.19], [-0.378, 9.407, 10.198], [-0.378, 3.042, 10.198], [2.55, 6.225, 10.198], [-1.797, 6.225, 10.198], [0.514, 5.308, 11.468], [0.514, 11.672, 11.468], [-2.687, 8.49, 11.468], [1.66, 8.49, 11.468], [-0.507, 7.411, 12.382], [-0.502, 1.044, 12.389], [2.673, 4.226, 12.389], [-1.67, 4.226, 12.383], [-0.265, 11.867, 13.624], [-0.262, 5.507, 13.614], [-1.922, 8.688, 13.623], [2.43, 8.688, 13.618], [0.365, 3.295, 13.662], [0.369, 9.665, 13.656], [-2.547, 6.477, 13.664], [1.804, 6.478, 13.659], [2.696, 4.198, 14.972], [-1.648, 4.212, 14.957], [-0.527, 7.397, 14.948], [-0.534, 1.021, 14.97], [-2.712, 8.47, 15.826], [1.622, 8.489, 15.799], [0.535, 5.303, 15.803], [0.531, 11.647, 15.819], [0.268, 0.796, 17.085], [0.263, 7.189, 17.061], [1.862, 3.992, 17.092], [-2.441, 3.994, 17.077], [-0.424, 9.4, 17.206], [-0.403, 3.048, 17.134], [2.589, 6.18, 17.161], [-1.781, 6.239, 17.132], [0.486, 5.355, 18.333], [0.615, 11.667, 18.376], [-2.802, 8.505, 18.384], [1.68, 8.442, 18.313], [0.788, 15.088, 20.351], [2.287, 17.226, 20.49], [0.312, 18.591, 20.336], [-1.565, 20.064, 20.444], [3.688, 19.356, 20.462], [1.776, 20.782, 20.325], [-0.199, 22.162, 20.476], [-1.145, 16.514, 20.444], [1.301, 24.321, 20.346], [1.048, 13.338, 22.065], [2.479, 15.441, 22.083], [0.556, 16.861, 22.064], [-1.381, 18.284, 22.044], [3.961, 17.594, 22.08], [1.993, 19.008, 22.055], [0.095, 20.388, 22.055], [3.464, 21.115, 22.049], [1.526, 22.53, 22.061], [0.802, 15.102, 23.757], [2.251, 17.223, 23.757], [0.319, 18.637, 23.757], [-1.613, 20.052, 23.757], [3.7, 19.344, 23.757], [1.768, 20.759, 23.757], [-0.164, 22.173, 23.757], [-1.13, 16.516, 23.757], [1.285, 24.295, 23.757], [1.044, 13.334, 25.491], [2.493, 15.455, 25.491], [0.561, 16.869, 25.491], [-1.371, 18.284, 25.491], [3.942, 17.577, 25.491], [2.01, 18.991, 25.491], [0.078, 20.405, 25.491], [3.459, 21.112, 25.491], [1.527, 22.527, 25.491]]}, "structure_relaxed_by_DFT": {"cell_angstrom": [[4.347, 6.364, 0.0], [-4.347, 6.364, 0.0], [0.0, 0.0, 30.991]], "elements": ["F", "F", "F", "F", "Y", "Y", "Y", "Y", "F", "F", "F", "F", "F", "F", "F", "F", "F", "F", "F", "F", "Y", "Y", "Y", "Y", "F", "F", "F", "F", "F", "F", "F", "F", "F", "F", "F", "F", "Y", "Y", "Y", "Y", "F", "F", "F", "F", "F", "F", "F", "F", "F", "F", "F", "F", "Y", "Y", "Y", "Y", "F", "F", "F", "F", "F", "F", "F", "F", "Ni", "Ni", "Ni", "Ni", "Ni", "Ni", "Ni", "Ni", "Ni", "Ni", "Ni", "Ni", "Ni", "Ni", "Ni", "Ni", "Ni", "Ni", "Ni", "Ni", "Ni", "Ni", "Ni", "Ni", "Ni", "Ni", "Ni", "Ni", "Ni", "Ni", "Ni", "Ni", "Ni", "Ni", "Ni", "Ni"], "positions_angstrom": [[-0.607, 7.376, 5.5], [-0.607, 1.011, 5.5], [2.777, 4.194, 5.5], [-1.57, 4.194, 5.5], [-0.35, 11.927, 6.757], [-0.35, 5.563, 6.757], [-1.827, 8.745, 6.757], [2.52, 8.745, 6.757], [0.452, 3.318, 6.714], [0.452, 9.683, 6.714], [-2.629, 6.5, 6.714], [1.718, 6.5, 6.714], [2.73, 4.236, 8.074], [-1.617, 4.236, 8.074], [-0.559, 7.418, 8.074], [-0.559, 1.054, 8.074], [-2.703, 8.503, 8.891], [1.644, 8.503, 8.891], [0.527, 5.321, 8.892], [0.527, 11.685, 8.892], [0.281, 0.831, 10.19], [0.281, 7.196, 10.19], [1.89, 4.013, 10.19], [-2.456, 4.013, 10.19], [-0.378, 9.407, 10.198], [-0.378, 3.042, 10.198], [2.55, 6.225, 10.198], [-1.797, 6.225, 10.198], [0.514, 5.308, 11.468], [0.514, 11.672, 11.468], [-2.687, 8.49, 11.468], [1.66, 8.49, 11.468], [-0.512, 7.42, 12.339], [-0.507, 1.054, 12.343], [2.678, 4.239, 12.347], [-1.662, 4.24, 12.34], [-0.275, 11.89, 13.617], [-0.27, 5.531, 13.61], [-1.902, 8.714, 13.616], [2.451, 8.717, 13.607], [0.374, 3.316, 13.615], [0.378, 9.686, 13.601], [-2.551, 6.503, 13.619], [1.803, 6.502, 13.611], [2.709, 4.217, 14.924], [-1.641, 4.239, 14.907], [-0.518, 7.42, 14.896], [-0.525, 1.047, 14.912], [-2.698, 8.49, 15.767], [1.629, 8.511, 15.73], [0.554, 5.316, 15.738], [0.542, 11.661, 15.755], [0.274, 0.813, 17.035], [0.28, 7.196, 17.022], [1.884, 3.999, 17.078], [-2.425, 4.009, 17.053], [-0.397, 9.405, 17.12], [-0.379, 3.059, 17.04], [2.591, 6.185, 17.067], [-1.774, 6.251, 17.035], [0.466, 5.345, 18.24], [0.594, 11.693, 18.287], [-2.765, 8.475, 18.312], [1.734, 8.432, 18.208], [0.762, 15.094, 20.262], [2.28, 17.223, 20.437], [0.339, 18.621, 20.245], [-1.556, 20.048, 20.357], [3.678, 19.357, 20.405], [1.758, 20.774, 20.242], [-0.197, 22.166, 20.41], [-1.138, 16.514, 20.394], [1.327, 24.301, 20.253], [1.058, 13.334, 21.994], [2.483, 15.438, 22.007], [0.559, 16.86, 22.012], [-1.378, 18.284, 21.987], [3.966, 17.592, 22.01], [1.999, 19.008, 22.011], [0.086, 20.385, 22.0], [3.472, 21.107, 21.992], [1.528, 22.529, 22.008], [0.806, 15.1, 23.738], [2.254, 17.222, 23.738], [0.322, 18.636, 23.738], [-1.609, 20.051, 23.738], [3.703, 19.343, 23.738], [1.771, 20.758, 23.738], [-0.16, 22.172, 23.738], [-1.126, 16.515, 23.738], [1.288, 24.294, 23.738], [1.047, 13.333, 25.472], [2.496, 15.454, 25.472], [0.564, 16.868, 25.472], [-1.368, 18.283, 25.472], [3.945, 17.576, 25.472], [2.013, 18.99, 25.472], [0.081, 20.404, 25.472], [3.462, 21.111, 25.472], [1.53, 22.526, 25.472]]}, "run_times": ["search of a film's placings with PET-MAD (100 atoms): 95 s on 16 vCPUs (AMD EPYC).", "r²SCAN+rVV10 relaxation of a slab, 5 runs (36 to 100 atoms): 35 to 921 s each on 16 vCPUs (AMD EPYC, Intel Xeon).", "r²SCAN+rVV10 levels of a slab (100 atoms): 203 s on 16 vCPUs (AMD EPYC)."]}